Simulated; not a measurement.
{"formula": "IrAs3", "space_group": "Im-3", "property": "Seebeck coefficient against doping and temperature", "of": {"carriers": "holes"}, "method": {"name": "Boltzmann equation at a constant relaxation time, on r²SCAN's bands with spin–orbit coupling", "program": "The DFT code and BoltzTraP2 26.3.1", "known_error": "In our tests on 18 doped crystals with gaps under 1 eV in r²SCAN, it missed 76 measured coefficients by 24 μV/K in the median, and nine in ten by under 100."}, "notes": ["BoltzTraP2 interpolated the bands from 95 k-points that symmetry leaves distinct, and misses further points near the edges by about 2 meV.", "The undoped values hang on the gap, and the coefficient above all on the assumption that electrons and holes have the same relaxation time. At 300 K they hold only for a perfect crystal, since a real one's defects can outnumber so few carriers.", "Each mass is that of one parabolic band with as many holes and the same conductivity or Seebeck coefficient. Those are of the holes alone, and count the undoped crystal's own among them.", "While one sign of carrier conducts, the coefficient depends on how the relaxation time changes with energy, and not on its length. The second set of values has scattering in proportion to the density of states, which in doped crystals missed measurements by more, nearly always falling short, and sometimes had the wrong sign.", "The highest power factor is sought among the dopings of 10¹⁷ to 10²¹ per cm³ that give the coefficient the carriers' own sign, and leave the Fermi level within 0.5 eV of the gap.", "Doping only moves the Fermi level in the static crystal's bands, which is crude at 10²¹ per cm³. Phonon drag and polarons are left out, and whether the crystal can be so doped or so heated isn't calculated."], "caution": "Some of these results are doubtful; see the notes after them.", "values": {"net_doping_per_cm3": [1e+18, 1e+19, 1e+20, 1e+21], "seebeck_coefficient_microvolt_per_K": {"300 K": [170, 59, null, null], "600 K": [248, 116, null, null], "900 K": [173, 156, 69, null]}, "seebeck_coefficient_with_scattering_by_density_of_states_microvolt_per_K": {"300 K": [109, 15, null, null], "600 K": [182, 44, null, null], "900 K": [150, 76, -1, null]}, "conductivity_over_relaxation_time_1e18_per_ohm_m_s": {"300 K": [0.32, 2.3, null, null], "600 K": [0.3, 2.1, null, null], "900 K": [0.78, 2.0, 11, null]}, "undoped_seebeck_coefficient_microvolt_per_K": {"300 K": 554, "600 K": 251, "900 K": 162}, "undoped_seebeck_coefficient_with_scattering_by_density_of_states_microvolt_per_K": {"300 K": 629, "600 K": 269, "900 K": 161}, "undoped_conductivity_over_relaxation_time_1e18_per_ohm_m_s": {"300 K": 0.00064, "600 K": 0.11, "900 K": 0.69}, "undoped_carriers_of_each_sign_per_cm3": {"300 K": 1700000000000000.0, "600 K": 3.7e+17, "900 K": 3e+18}, "fermi_level_below_the_valence_band_top_eV": {"300 K": [0.03, 0.18, null, null], "600 K": [-0.01, 0.16, null, null], "900 K": [0.01, 0.13, 0.48, null]}, "conductivity_mass_in_electron_masses": {"300 K": [0.088, 0.12, null, null], "600 K": [0.11, 0.13, null, null], "900 K": [0.13, 0.15, 0.26, null]}, "seebeck_mass_in_electron_masses": {"300 K": [0.073, 0.093, null, null], "600 K": [0.084, 0.1, null, null], "900 K": [0.1, 0.11, 0.17, null]}, "highest_power_factor_over_relaxation_time_1e10_W_per_m_K2_s": {"300 K": 0.96, "600 K": 2.8, "900 K": 5.5}, "doping_at_that_power_factor_per_cm3": {"300 K": 2e+18, "600 K": 1e+19, "900 K": 4e+19}, "seebeck_coefficient_at_that_power_factor_microvolt_per_K": {"300 K": 130, "600 K": 117, "900 K": 101}, "gap_of_these_bands_eV": 0.42}, "structure": {"cell": {"a": 8.514}, "sites": [["Ir", "8c", 0.25, 0.25, 0.25], ["As", "24g", 0, 0.1451, 0.3479]], "relaxed_in": "r²SCAN", "starting_structure": "a measured one from the Crystallography Open Database"}, "ground_state": {"method": "r²SCAN", "program": "dft", "energy_above_hull_meV_per_atom": 0, "magnetic_order": "none"}, "notes_on_the_results": {"notes": ["The undoped crystal's own electrons and holes change the coefficient by 10 μV/K or more up to 10¹⁸ per cm³ at 600 K and up to 10¹⁸ at 900 K, and the second set's often at heavier doping and lower temperature too. Those values hang on the gap, and on giving electrons and holes the same relaxation time. r²SCAN usually makes a gap too narrow. HSE06 gives these bands a gap of 0.78 eV.", "The bands have a gap of 0.42 eV, against a gap of 0.39 eV without spin–orbit coupling.", "Within 0.3 eV of their top, the valence bands have maxima at Γ (one valley).", "A null Seebeck coefficient at one doping is where the Fermi level would lie over 0.5 eV beyond the gap, which wasn't calculated.", "The remaining notes are on the crystal's structure and ground state.", "In r²SCAN, a gap as narrow as this crystal's is often half the real one, or less."]}, "run_times": {"this_property": ["r²SCAN+SOC single point with band energies, 4 runs (16 atoms, 4×4×4 k-mesh): from 17 s (bands at 11 k-points) to 57 s (bands at 65 k-points) on 16 vCPUs (AMD EPYC), summing to 2.0 min.", "BoltzTraP2, band interpolation and Boltzmann transport (16 atoms, 9 bands, 95 irreducible k-points): 5 s on 4 vCPUs (AMD EPYC).", "BoltzTraP2, band interpolation and search for valleys (16 atoms, 9 bands, 95 irreducible k-points): 5 s on 4 vCPUs (AMD EPYC).", "Together these used 32 vCPU-minutes."]}}